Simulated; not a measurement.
{"formula": "CaTiTeO6", "space_group": "P312", "property": "point defect", "of": {"defect": "interstitial H"}, "method": {"name": "r²SCAN supercell at one k-point, searched from several starting structures in PBEsol, corrected for its size, and set against HSE06's band edges", "program": "VASP 6.6.1, with our DFT code for the band edges and the permittivity, and pydefect 0.10.1 for the correction"}, "notes": ["Charges from +1 to −1 were calculated, in a supercell of 72 atoms whose images lie 10.0 Å apart. There, at one mean-value k-point, away from Γ, VASP relaxed ten defect structures with PBEsol, and then, with r²SCAN, the best at each charge that the defect held. A relaxation stops, often at its first step in the second functional, once it is predicted to gain under 4 meV more in the first or 8 meV in the second, and that gain is counted. One that runs out of steps may have up to 50 meV left. The size correction (after Kumagai and Oba) uses a static permittivity of 9.3 to 15.8 by axis.", "Only its likeliest places were calculated, so a lower one may have been missed. Only the nearest neighbours are listed, so longer bonds may be left out. In such a compound of Ti, HSE06's gap may be too wide as well as too narrow, and the levels' depths err with it. The edges' error also passes into the formation energies of charged states, and of those with a shallow or localised carrier.", "The remaining notes are on the crystal's structure and ground state.", "In a wide-gap oxide of Ti, V, Nb, Ta, Mo or W, the gap in r²SCAN is typically 0 to 15% below the measured edge of absorption, by our tests."], "caution": "Some of these results are doubtful; see the notes after them.", "structure": {"cell": {"a": 5.16, "c": 5.007}, "sites": [["Ca", "1a", 0, 0, 0], ["Ti", "1d", "1/3", "2/3", 0.5], ["Te", "1f", "2/3", "1/3", 0.5], ["O", "6l", 0.3758, 0.0061, 0.7131]], "relaxed_in": "r²SCAN", "starting_structure": "a calculated one, made by putting other elements into a structure from the Materials Project or the Crystallography Open Database and relaxing it with the learned potential PET-OMat"}, "values": {"host_band_gap_eV": 4.29, "stable_charges": null, "transition_levels": [{"charges": "+1/0", "above_valence_band_eV": null, "below_conduction_band_eV": null}, {"charges": "0/-1", "above_valence_band_eV": null, "below_conduction_band_eV": null}], "formation_energy_with_fermi_level_at_valence_band_top_eV": {"+1": -2.47, "0": null, "-1": 4.86}, "formation_energy_with_fermi_level_in_mid_gap_eV": -0.33, "growth_for_these_energies": {"favours_the_defect": "most", "chemical_potentials_from_elements_at_0_K_eV": {"H": -0.92}, "in_equilibrium_with": ["solid H₂O from the Materials Project", "solid CaTe₂O₅ from the Materials Project", "solid CaTi₂O₅·H₂O"]}, "unpaired_electrons": {"+1": 0, "0": 1, "-1": 0}}, "ground_state": {"method": "r²SCAN", "program": "our DFT code", "energy_above_hull_meV_per_atom": 0, "magnetic_order": "none"}, "notes_on_the_results": {"notes": ["Aligned by the mean electrostatic potential, HSE06's valence-band top lies 0.78 eV below r²SCAN's, and its conduction-band bottom 0.46 eV above r²SCAN's, whose gap is 3.06 eV with the supercell's settings. These values leave out spin–orbit coupling, which hardly changes the ground state's gap. Unless it is said below, a deep level stays put while those edges move, so its depth changes by that edge's shift.", "At a charge of +1, it has 1 O at 1.02 Å. At a charge of −1, it has 1 O at 0.99 Å. At a charge of 0 the defect has the localised electron. 23% of its orbital is on one Te, with 24% in all on three Ti and 40% in all on five O nearby. The Te's 6 bonds to O, of 1.90 to 2.05 Å, lengthen by between 0.02 and 0.21 Å.", "From H₂ gas at 1000 K and 1 bar, whatever else that would form, H⁺ costs −2.69 eV with the Fermi level at the valence-band top.", "The following capture's numbers are only for information, and aren't settled, since the energy of one of its two charges isn't. At a charge of 0 the defect can capture a hole from the valence-band top, which frees 3.57 eV. The atoms then move, by 1.7 amu^½ Å in mass-weighted distance, and give 1.21 eV to phonons, so the emission peaks at 2.37 eV. Of that relaxation, 0.34 eV is the correction for the cell's size, mostly for the ions' polarisation beyond it. The motion and its forces are only those within the cell. By the forces that set off that motion, the phonons' mean energy is 71 meV, and so the Huang–Rhys factor is 17. That makes the band 0.69 eV wide at half its height in the cold, and 0.73 eV at 300 K. The two states' parabolas cross 1.2 eV up, which is the classical barrier to capture without light. Any error in HSE06's gap passes into these energies.", "In r²SCAN the lowest state at a charge of −1 came from the proton's own structure, and lies 0.76 eV below the best from the other starting structures. From +1 to that state the H stays bonded to O, and one Te–O bond lengthens from 2.05 to 2.48 Å.", "At a charge of 0 the electron is loosely trapped. In our tests such ones came out up to 1.1 eV deeper than in HSE06, so that charge's energy and levels aren't settled. H is bonded at −1 as it is at +1, so it isn't a hydride there, and the two electrons are on the host.", "These numbers aren't settled, and are only for information. The charges that came out stable are +1, 0 and −1. With the Fermi level at the valence-band top, the formation energy came out at 1.10 eV at a charge of 0. A localised carrier's energy is from an orbital of the distorted cell without it, and moves with its band edge from r²SCAN to HSE06. Counted from the valence-band top, the runs put the level (+1/0) at 3.57 eV and the level (0/−1) at 3.76 eV.", "H₂ and O₂ are taken as no richer than at 1000 K and 1 bar, and all else is at 0 K. Steam and hydrogen's other gaseous compounds are counted only as solids at 0 K, so in a crystal that hydrogen reduces easily the true formation energy is higher. With the Fermi level less than 2.47 eV above the valence-band top its energy is below zero, so it would form until it had pushed the Fermi level back."], "on_the_method": {"known_error": "This sort of defect wasn't checked systematically, but donors' levels deeper than 0.1 eV were 0.4 eV from measured ones on average, and anion vacancies' 0.6 eV; formation energies were 0.5 eV off for Schottky and Frenkel pairs, nearly all in halides, and a like calculation of neutral oxygen vacancies was 0.8 eV off."}}, "run_times": {"this_property": ["Our DFT code, r²SCAN single point (9 atoms, 96 k-points): 6 s on 4 vCPUs (AMD EPYC).", "Our DFT code, HSE06 single point with band energies (9 atoms, 4×4×4 k-mesh, bands at 2 k-points): 20 s on 16 vCPUs (AMD EPYC).", "Our DFT code, r²SCAN single point with band energies (9 atoms, 6×6×6 k-mesh, bands at 4 k-points): 8 s on 4 vCPUs (AMD EPYC).", "Our DFT code, r²SCAN DFPT Γ-point phonons, permittivity and Born charges with their ground state (9 atoms, 96 k-points, further k-points of its own for the field's response): 18 s on 16 vCPUs (AMD EPYC).", "pydefect, finite-size charge corrections, 19 runs: 2 to 3 s each on 4 vCPUs (Intel Xeon), summing to 41 s.", "Its runs, timed or not, include those on the perfect crystal, and any on an element, but not those behind its hull of competing phases."]}}